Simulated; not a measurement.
{"formula": "BaAuScSe2S", "space_group": "Cmcm", "property": "Mössbauer parameters", "of": {"nucleus": "197Au"}, "method": {"name": "r²SCAN", "program": "dft", "known_error": "Those of linear gold(I) were 11 to 38% too small, and those of square-planar gold(III) up to 1.9 mm/s off, most of all where the measured one is near zero."}, "notes": ["Spin–orbit coupling is left out, which can move the gradients at and beside Au. In our tests it moved some heavy elements' by next to nothing, and Bi's in Bi₂Se₃ by over half.", "The remaining notes are on the crystal's structure and ground state.", "The gap in r²SCAN is typically 20 to 30% too narrow, by our tests."], "structure": {"cell": {"a": 4.093, "b": 13.878, "c": 10.278}, "sites": [["Ba", "4c", 0, 0.2558, 0.25], ["Au", "4c", 0, 0.5351, 0.25], ["Sc", "4a", 0, 0, 0], ["Se", "8f", 0, 0.3662, 0.5404], ["S", "4c", 0, 0.9291, 0.25]], "relaxed_in": "r²SCAN", "starting_structure": "a calculated one from the Open Quantum Materials Database"}, "values": {"sites": {"Au": {"isomer_shift_mm_per_s": null, "quadrupole_splitting_mm_per_s": -0.45, "Vzz_1e21_V_per_m2": -4.14, "asymmetry": 0.41, "Vzz_axis": "along c"}}}, "ground_state": {"method": "r²SCAN", "program": "dft", "energy_above_hull_meV_per_atom": 93, "magnetic_order": "none"}, "notes_on_the_results": {"notes": ["The parameters are for atoms at rest. Velocities are for the γ ray of 77.3 keV. The splitting has the sign of eQVzz, for the ground level's tabulated quadrupole moment Q of +547 mb (Stone, IAEA, INDC(NDS)-0833, 2021).", "At Au the isomer shift comes out as −1.30 mm/s.", "By Löwdin's projections in the DFT code, Au's d orbitals hold 9.71 electrons, and dxy + dx²−y² − (dxz + dyz)/2 − dz² is +0.02, with z along the axis of Vzz. These counts move charge from anions to cations, so they compare only between sites with like neighbours, and to about 0.03 electron. A positive imbalance makes Vzz more positive, but uneven p orbitals, which aren't counted, often outweigh it.", "The isomer shift is against a source in Pt, from the density at the nucleus by a straight line that is fitted to the measured shifts of 12 sites. It misses those by nearly a fifth of their range, so the shift isn't given as a value."]}, "run_times": {"this_property": ["r²SCAN single point with electric field gradients (12 atoms, 144 k-points): 16 s on 4 vCPUs (Intel Xeon).", "r²SCAN single point (12 atoms, 144 k-points): 29 s on 4 vCPUs (AMD EPYC).", "Together these used 3.0 vCPU-minutes."]}}